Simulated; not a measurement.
{"fragment": "Al(N(CH3)2)3Br", "formula": "AlC6H18N3Br", "face": "Al₃Ta(110)", "about": "Part of a network of reactions for the thermal atomic layer deposition of Al3Ta on itself. The slab was cut from the crystal at rev-vdW-DF2's lattice (a = 3.846, c = 8.550 Å), and is 8.1 Å thick, with its lowest 57% of atoms held and Al outermost. In rev-vdW-DF2 it had the lowest surface energy of 23 endings of 9 low-index faces that aren't polar, each in its smallest cell, at chemical potentials midway between those of the film's equilibria with its two neighbouring solids. In rev-vdW-DF2's tests of this slab with Cl, CO and an adatom, a finer k-mesh than the energies' moved an energy of adsorption by up to 0.01 eV (0.7%), a wider cell (where the site was the same) by 0.01 eV (0.6%), and more held layers by 0.04 eV (2.3%), where the percentages are of those energies' mean size.", "method": "Plane-wave PAW DFT. rev-vdW-DF2 made the structures and vibrations, from starts that learned potentials proposed, and r²SCAN+rVV10, optB88-vdW and RPBE are single points on those structures. optB88-vdW is close kin to rev-vdW-DF2, so their agreement shows little, and RPBE has no dispersion, so it binds large fragments too weakly. A star marks what is adsorbed. Each fragment is alone in its cell on a clean face, where a film that grows is crowded and rough. Energies are electronic, with no zero-point energy unless they say so. The slab is Al88Ta24, with its lowest 64 atoms held, in a cell of 1.86 nm² by 27.5 Å, with a dipole correction. Its k-mesh is 2×2 shifted for structures and 3×3 shifted for energies, which are extrapolated from a Gaussian smearing of 0.2 eV. Each energy had a search for lower electronic states. rev-vdW-DF2's also tested for a magnet, and the other methods have spin only where it found one. Free molecules and solids were relaxed in rev-vdW-DF2 too, in cells and meshes of their own, and each method has one cutoff for them and the slab. Atoms count as bonded within 1.22 times the sum of their covalent radii plus 0.1 Å, and hollows of different stacking aren't told apart. Wavenumbers are with the slab held still, so by the reduced mass the stretch of a bond to one of its atoms is too low, by up to about half where that atom is much the lighter.", "search": "The learned potential PET-MAD relaxed 112 starts, which were made by docking it at random sites. It then tried 96 changes to the lowest. Another learned potential relaxed 144 more starts. DFT relaxed 4 of the proposed structures.", "known_errors": ["Against 9 binding energies of H, O and small molecules on Ru, Rh and Ir, derived from measurements, the mean absolute error was 0.33 eV (29% of the mean size) in rev-vdW-DF2, 0.49 (43%) in r²SCAN+rVV10, 0.33 (29%) in optB88-vdW and 0.29 (25%) in RPBE. In rev-vdW-DF2, all of them were too strong. RPBE's error is mostly that of NH₃ and two alkanes, which it binds too weakly or not at all. In rev-vdW-DF2, 7 differences between them of over 0.2 eV (0.61 on average) were 25% off, and 100% had the right sign. So rev-vdW-DF2 missed our pass mark (0.2 eV and 25%, with differences under 50% off and 85% right in sign). Trends between faces are barely tested. No measured case had a halogen, a precursor or a large ligand, or was on Mo or a compound.", "In all 26 whole reactions that were checked against tabulated enthalpies (of metal halides, carbonyls and RuO₄), all four methods put the way from the gaseous precursor to the film too far uphill, by a mean 1.6 to 1.9 eV a molecule (47% to 57% of the mean size). Their spread doesn't show this error, and how it's shared among the steps is unknown.", "A random 75 early fragments were searched again, about three times as hard and from another seed. In rev-vdW-DF2 that found a state over 0.1 eV lower (3% of a mean formation energy) in 6 of them, by at most 0.8 eV. The larger ones among them had had about 50 to 65 starts on PET-MAD, where later ones have 112."], "first_starts_that_became_something_else_on_PET-MAD": {"Al(N(CH3)2)3* + Br*": 15, "Al(N(CH3)2)2Br* + N(CH3)2*": 1}, "formation_energy_eV": {"reaction": "Al(solid) + HBr(g) + 6 CH4(g) + 3 NH3(g) → Al(N(CH3)2)3Br* + 8 H2(g)", "rev-vdW-DF2": 0.7, "r²SCAN+rVV10": 1.22, "optB88-vdW": 0.2, "RPBE": 4.52, "range": "4.32 eV, 260% of their mean size (1.02 eV without RPBE)", "signs": "agree"}, "in_rev-vdW-DF2": {"bonded": "Al to 1 Al; N to 1 Al (×3)", "bonds_to_the_slab_Å": {"Al1–Al(s)": [3.06], "N7–Al(s)": [2.07], "N16–Al(s)": [2.09], "N25–Al(s)": [2.04]}, "own_bonds_Å": {"Al1–Br2": 2.39, "Al1–N7": 2.0, "C3–N7": 1.49, "N7–C8": 1.49, "Al1–N16": 2.06, "C12–N16": 1.5, "N16–C17": 1.5, "Al1–N25": 1.94, "C21–N25": 1.48, "N25–C26": 1.49}, "bader_charge_e": -1.18, "bader_charges_e": {"Al1": 2.31, "Br2": -0.76, "C3": 0.27, "N7": -1.48, "C8": 0.26, "C12": 0.26, "N16": -1.45, "C17": 0.26, "C21": 0.26, "N25": -1.51, "C26": 0.28}, "work_function_eV": {"clean": 4.01, "with_it": 3.88}, "largest_move_of_a_slab_atom_Å": 0.34, "poses_and_their_eV_above_it_on_the_structures_mesh": [["Al to 1 Al; N to 1 Al (×3)", 0.0], ["N to 1 Al (×2)", 0.06], ["N to 1 Al (×2)", 0.19], ["Al to 1 Al; N to 1 Al (×3)", 0.19]], "structure_Å": "Al1 0.00 0.00 2.52; Br2 0.00 0.05 4.91; C3 -2.93 -0.28 3.08; H4 -3.01 -1.34 2.82; H5 -3.92 0.17 2.89; H6 -2.68 -0.18 4.14; N7 -1.93 0.41 2.21; C8 -2.11 1.86 2.50; H9 -3.15 2.16 2.33; H10 -1.86 2.07 3.56; H11 -1.48 2.47 1.84; C12 1.43 2.49 2.83; H13 2.30 3.15 2.66; H14 1.22 2.43 3.91; H15 0.56 2.95 2.34; N16 1.70 1.13 2.27; C17 2.88 0.63 3.04; H18 3.69 1.38 2.99; H19 3.26 -0.30 2.62; H20 2.62 0.47 4.10; C21 1.51 -2.38 2.60; H22 1.60 -3.47 2.42; H23 1.64 -2.22 3.69; H24 2.32 -1.88 2.06; N25 0.19 -1.90 2.15; C26 -0.82 -2.80 2.78; H27 -0.53 -3.84 2.58; H28 -1.81 -2.65 2.32; H29 -0.89 -2.63 3.87; Al(s) -0.12 -1.90 0.13; Al(s) -2.25 -0.07 0.23; Al(s) 2.25 1.34 0.26"}, "run_times": ["a search for a fragment's poses with the learned potential PET-MAD (141 atoms): 1,395 s on 16 vCPUs (Intel Xeon).", "relaxations with a learned potential, and not DFT (141 atoms): 36 s on one shared H100.", "rev-vdW-DF2 relaxation of a slab, 5 runs (112 to 141 atoms): 74 to 751 s each on 16 vCPUs (AMD EPYC, Intel Xeon).", "rev-vdW-DF2 single point on a slab, with a search for lower electronic states, 2 runs (112 atoms): 42 to 577 s each on 16 vCPUs (AMD EPYC).", "r²SCAN+rVV10 single point on a slab, with a search for lower electronic states, 2 runs (112 to 141 atoms): 257 to 453 s each on 16 vCPUs (AMD EPYC, Intel Xeon).", "optB88-vdW single point on a slab, with a search for lower electronic states, 2 runs (112 to 141 atoms): 103 to 243 s each on 16 vCPUs (AMD EPYC, Intel Xeon).", "RPBE single point on a slab, with a search for lower electronic states, 2 runs (112 to 141 atoms): 89 to 129 s each on 16 vCPUs (Intel Xeon).", "a run of the DFT code that needed more memory, 2 runs (141 atoms): 767 to 952 s each on 16 vCPUs (Intel Xeon).", "rev-vdW-DF2 single point on a slab, with a search for lower electronic states, 2 runs (141 atoms): 198 to 217 s each on 32 vCPUs (AMD EPYC).", "rev-vdW-DF2 force constants of an adsorbate by finite differences in the DFT code, 5 runs (141 atoms): 1,080 to 1,765 s each on 16 vCPUs (AMD EPYC, Intel Xeon)."]}